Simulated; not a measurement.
{"formula": "SrCeO2I", "space_group": "Cmcm", "property": "magnetic ordering temperature, exchange couplings and magnons", "method": {"name": "r²SCAN+U (U = 1 eV on Ce) fit to collinear orders' energies, with a classical Monte Carlo", "program": "The DFT code and UppASD 6.0.2", "known_error": "Our tests had too few crystals with such spins to give its error."}, "notes": ["These values belong to the calculated collinear order, which may well not be the real one, and another order would have others.", "The couplings are from the energies of collinear orders, with the relaxed crystal held. 15 runs were made, in cells of up to 20 atoms. The k-meshes have 18 to 36 points.", "The Curie–Weiss temperature is much rougher than an ordering temperature, and can have the wrong sign where couplings compete.", "With the same couplings, quantum spins S would have mean-field and Curie–Weiss temperatures (S + 1)/S times as large as these classical ones.", "With a U the couplings and magnons may still be too strong. Classical spins order too low, which can hide that in the temperature.", "The remaining notes are on the crystal's structure and ground state.", "In our tests on UO₂, CeO₂ and CeF₃, the gap in r²SCAN+U was about 1 to 3 eV too narrow (against the measured gaps in Chen and Kaltsoyannis, J. Phys. Chem. C 126, 11426, 2022; Lukens et al., Chemical Science, 2023; and Itoh et al., Journal of Luminescence, 2009).", "r²SCAN+U can choose the wrong magnetic order, or give one to a crystal that really has none."], "caution": "Some of these results are doubtful; see the notes after them.", "values": {"curie_temperature_K": null}, "structure": {"cell": {"a": 5.989, "b": 13.648, "c": 5.955}, "sites": [["Sr", "4c", 0, 0.0826, 0.25], ["Ce", "4c", 0, 0.4262, 0.25], ["O", "8e", 0.2643, 0, 0], ["I", "4c", 0, 0.7521, 0.25]], "relaxed_in": "r²SCAN+U (U = 1 eV on Ce)", "starting_structure": "a calculated one, made by putting other elements into a structure from the Materials Project or the Crystallography Open Database and relaxing it with the learned potential PET-OMat"}, "ground_state": {"method": "r²SCAN+U", "program": "dft", "energy_above_hull_meV_per_atom": 0, "magnetic_order": "ferromagnetic", "kind_of_order_is_decided_in_this_method": false}, "notes_on_the_results": {"notes": ["Because of the f moments of Ce, none of the figures below is given as a value.", "They are fitted to E = −Σ J e·e over pairs of unit vectors, so a positive J favours parallel spins. There are 6 couplings, out to 7.5 Å, which take in those of longer bonds. Of the couplings, 3 are too small to tell from none, and taken as none. The fit misses the energies by 0.01 meV per spin, where those energies span 0.28 meV per spin. The spins are Ce 1.0 μB, by the orders' net moments. Spin–orbit coupling is left out, and the functional describes the f moments of Ce badly, so what follows may be far from the truth. One of the orders lies 0.27 meV per spin below the calculated order.", "The chief couplings in meV, each with the first atom's number of such neighbours: Ce–Ce −0.11 (2 at 3.60 Å), −0.01 (4 at 6.40 Å), +0.01 (4 at 7.45 Å).", "All of one atom's couplings add up to: Ce −0.22 meV.", "Cooled in UppASD, the model ends in another collinear order, 0.26 meV per spin below this order. In that state the Ce–Ce pairs at 3.60 Å that are parallel in this order have a mean cosine of −1.00, and the Ce–Ce pairs at 6.40 Å that are parallel in this order have a mean cosine of −1.00.", "In a classical Monte Carlo (UppASD) the cooled state orders at 0.66 K, against 1.1 K in mean field. That state isn't the collinear order that was calculated. The Curie–Weiss temperature is −0.83 K for these classical spins.", "The remaining notes are on the crystal's structure and ground state.", "The magnetic order is undecided, since the lowest states are too close to rank with confidence."]}, "run_times": {"this_property": ["r²SCAN+U single point, 14 runs (spin-polarised): from 71 s (10 atoms, 36 k-points) to 5.2 min (20 atoms, 24 k-points) on 4 vCPUs (Intel Xeon), summing to 48 min.", "r²SCAN+U single point (20 atoms, 18 k-points, spin-polarised): 19 s on 16 vCPUs (AMD EPYC).", "UppASD, classical Heisenberg Monte Carlo temperature scan with the model's ground state (2 spins and 10 couplings per cell, supercells of some thousands of spins): 22 s on 16 vCPUs (AMD EPYC).", "Together these used 3.4 vCPU-hours."]}}